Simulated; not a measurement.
{"formula": "Cs2UI2Br4", "space_group": "I4/mmm", "property": "magnetic ground state among collinear orders", "method": {"name": "r²SCAN+U (U = 1 eV on uranium)", "program": "dft", "known_error": "On oxides and halides of Ce and uranium we have tested it on only two measured magnets, which are too few to give its error."}, "notes": ["The moments are spins alone, and a site's is that within a sphere whose radius is about 0.4 of its atom's shortest bond.", "The values with spin–orbit coupling rest on a further run, with no atom moved and the spins started along c. All the others leave it out. A small change in an actinide's spin doesn't show that the coupling matters little.", "The moments on uranium are the spins alone, without the orbital moment, which opposes the spin and is usually as large or larger. The real moments on uranium, and their order, may be quite different, or they may vanish.", "In our tests on UO₂, CeO₂ and CeF₃, the gap in r²SCAN+U was about 1 to 3 eV too narrow (against the measured gaps in Chen and Kaltsoyannis, J. Phys. Chem. C 126, 11426, 2022; Lukens et al., Chemical Science, 2023; and Itoh et al., Journal of Luminescence, 2009).", "With spin–orbit coupling a gap in r²SCAN+U is usually too narrow, so it needn't be nearer the real one than the gap without."], "caution": "Some of these results are doubtful; see the notes after them.", "structure": {"cell": {"a": 8.087, "c": 11.801}, "sites": [["Cs", "4d", 0, 0.5, 0.25], ["U", "2a", 0, 0, 0], ["I", "4e", 0, 0, 0.259], ["Br", "8h", 0.2421, 0.2421, 0]], "relaxed_in": "r²SCAN+U (U = 1 eV on uranium)", "starting_structure": "a calculated one from the Alexandria database"}, "values": {"magnetic_order": "ferromagnetic", "kind_of_order_is_decided_in_this_method": false, "net_moment_μB_per_formula_unit": 2.0, "magnetisation_T": 0.06, "site_moments_μB": {"U": 1.94}, "with_spin_orbit": {"sizes_of_spin_moments_μB": {"U": 1.81}, "net_spin_moment_μB_per_formula_unit": 1.88}, "without_it_on_the_same_k_points": {"sizes_of_spin_moments_μB": {"U": 1.94}, "net_spin_moment_μB_per_formula_unit": 2.0}, "list_of_orders": [{"order": "parallel spins", "energy_meV_per_magnetic_atom": 0}, {"order": "spins opposed in all of the U–U pairs at 8.09 Å and half at 8.22 Å", "energy_meV_per_magnetic_atom": 0.0}, {"order": "spins opposed in half of the U–U pairs at 8.09 Å and half at 8.22 Å", "energy_meV_per_magnetic_atom": 0.0}, {"order": "spins opposed in none of the U–U pairs at 8.09 Å and all at 8.22 Å", "energy_meV_per_magnetic_atom": 0.2}]}, "ground_state": {"method": "r²SCAN+U", "program": "dft", "energy_above_hull_meV_per_atom": 1}, "notes_on_the_results": {"notes": ["By their coarse meshes of k-points, the list's energies can be several meV off.", "The magnetic order is undecided, since the lowest states are too close to rank with confidence. One of them has opposed spins and no net moment, and the values are for another. The spins lie 8.1 Å or more apart and hardly couple, so they would be paramagnetic at all but the lowest temperatures.", "This is the lowest state found from five collinear starts. The list's distances and energies, per U, are from rougher runs with fewer k-points, on the structure relaxed from parallel spins. With the full k-points, and relaxed only where that promised a gain, the best other state lies within 0.1 meV per U of it. The list leaves out the state without moments, which lies at +1240.", "The electrons with a U may settle in several states, and this is the lowest that a search found in this cell. A run that starts from free atoms' orbitals, with high parallel spins, ends instead in a metal. That lies 50 meV per atom above the lowest state that a search of the orbitals finds, with both on a starting guess that a learned potential had relaxed and DFT hadn't."]}}